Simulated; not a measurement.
{"formula": "YRh3Si2", "space_group": "Imma", "property": "electric field gradients and quadrupole couplings", "method": {"name": "r²SCAN", "program": "dft", "known_error": "In our tests on 74 crystals, 83 quadrupole couplings of various elements lay typically 10% from the measured ones, and within 25% four times in five, though small ones can be far off."}, "notes": ["The gradients are for atoms at rest. Vzz is the tensor's principal value of largest size. A site's number counts its element's sites in the structure's order."], "caution": "Some of these results are doubtful; see the notes after them.", "structure": {"cell": {"a": 7.134, "b": 9.572, "c": 5.522}, "sites": [["Y", "4e", 0, 0.25, 0.7081], ["Rh", "4c", 0.25, 0.25, 0.25], ["Rh", "8f", 0.2849, 0, 0], ["Si", "8h", 0, 0.078, 0.1954]], "relaxed_in": "r²SCAN", "starting_structure": "a calculated one from the Materials Project"}, "values": {"sites": {"Y": {"Vzz_1e21_V_per_m2": 4.95, "asymmetry": 0.6}, "Rh1": {"Vzz_1e21_V_per_m2": 3.96, "asymmetry": 0.79, "Vzz_axis": "at 43° to its shortest bond (to Si)"}, "Rh2": {"Vzz_1e21_V_per_m2": 2.51, "asymmetry": 0.91, "Vzz_axis": "at 81° to its shortest bond (to Si)"}, "Si": {"Vzz_1e21_V_per_m2": -3.59, "asymmetry": 0.69}}}, "ground_state": {"method": "r²SCAN", "program": "dft", "energy_above_hull_meV_per_atom": 0, "magnetic_order": "none"}, "notes_on_the_results": {"notes": ["By Löwdin's projections, Rh1's d orbitals hold 8.42 electrons, and dxy + dx²−y² − (dxz + dyz)/2 − dz² is −0.07, with z along the axis of Vzz; Rh2's d orbitals hold 8.40 electrons, and dxy + dx²−y² − (dxz + dyz)/2 − dz² is −0.17, with z along the axis of Vzz. These counts move charge from anions to cations, so they compare only between sites with like neighbours, and to about 0.03 electron. A positive imbalance makes Vzz more positive, but uneven p orbitals, which aren't counted, often outweigh it.", "At Y and Si, a coarser mesh of k-points may change the gradient by up to a quarter, or by 0.04 × 10²¹ V/m² where it is small.", "Where the asymmetry is near 1, Vzz's sign and axis say little.", "The remaining notes are on the crystal's structure and ground state.", "Learned potentials relaxed some other structures of this formula and put them higher, and DFT didn't calculate them, so one may still be lower."]}, "run_times": {"this_property": ["r²SCAN single point with electric field gradients, 2 runs (12 atoms): 5 s (576 k-points) and 9 s (1,152 k-points) on 16 vCPUs (AMD EPYC).", "r²SCAN single point (12 atoms, 576 k-points): 9 s on 16 vCPUs (AMD EPYC).", "Together these used 6.1 vCPU-minutes."]}}